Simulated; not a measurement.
{"formula": "NiCu15", "space_group": "P-6m2", "property": "relaxed structure and formation energy", "method": {"name": "r²SCAN", "program": "dft", "known_error": "On alloys and other crystals with few anions or none in our tests, it missed measured formation enthalpies by 0.05 eV per atom and volumes by 1.5% on average. Its competing phases and elements may have used any of our builds. Put on one zero, their energies agreed within 0.13 meV per atom in nine of ten, but about one magnetic run in fifty ended in another state."}, "notes": ["A learned potential took the relaxation's first steps, and DFT finished it. No distortion of lower symmetry was looked for, except any that an order of spins or orbitals brings, so the crystal may be unstable against one.", "The hull is built from a list of measured and predicted phases of these elements, in the same method. Most of those were relaxed by a learned potential and then loosely by DFT, which in a few left the potential's cell as it was.", "In our tests the cohesive energies of 22 transition metals missed by 0.4 eV per atom on average, and a compound carries its elements' errors in proportion.", "The states at the Fermi level are averaged over about 0.1 eV.", "A label such as Cu1 counts that element's sites, in the structure's order.", "The formation energy is relative to ferromagnetic fcc Ni and fcc Cu.", "Our list of phases has no other structure of this formula, so none was compared."], "structure": {"cell": {"a": 5.042, "c": 8.27}, "sites": [["Ni", "1a", 0, 0, 0], ["Cu", "1b", 0, 0, 0.5], ["Cu", "2h", "1/3", "2/3", 0.2501], ["Cu", "3j", 0.5, 0.5, 0], ["Cu", "3k", 0.5003, 0.4997, 0.5], ["Cu", "6n", 0.8341, 0.1659, 0.2489]], "relaxed_in": "r²SCAN", "before_relaxation": {"source": "a calculated one from the Alexandria database", "space_group": "P-6m2", "cell": {"a": 5.114, "c": 8.376}, "sites": [["Ni", "1a", 0, 0, 0], ["Cu", "1b", 0, 0, 0.5], ["Cu", "2h", "1/3", "2/3", 0.2506], ["Cu", "3j", 0.5, 0.5, 0], ["Cu", "3k", 0.5003, 0.4997, 0.5], ["Cu", "6n", 0.8341, 0.1659, 0.2487]]}}, "values": {"formation_energy_eV_per_atom": 0.016, "energy_above_hull_meV_per_atom": 16, "cohesive_energy_eV_per_atom": 3.93, "band_gap_eV": 0.0, "states_at_fermi_level_per_eV_per_atom": 0.37, "unenhanced_sommerfeld_coefficient_mJ_per_K2_per_mol_of_atoms": 0.88, "density_g_per_cm3": 9.23, "volume_Å3_per_atom": 11.38, "magnetic_order": "none", "dimensions_of_bonding": 3, "is_polar": false, "nearest_neighbours_Å": {"Cu–Cu": 2.51, "Ni–Cu": 2.52}, "neighbours": {"Ni": "12 Cu at 2.52 Å [anticuboctahedron]", "Cu1": "12 Cu (6 at 2.52 and 6 at 2.53 Å) [anticuboctahedron]", "Cu2": "12 Cu (6 at 2.52 and 6 at 2.53 Å) [anticuboctahedron]", "Cu3": "10 Cu (8 at 2.52 and 2 at 2.53 Å) and 2 Ni at 2.52 Å [anticuboctahedron]", "Cu4": "12 Cu (6 at 2.52, 2 at 2.53 and 4 at 2.54 Å) [anticuboctahedron]", "Cu5": "11 Cu at 2.51 to 2.54 Å and 1 Ni at 2.52 Å [anticuboctahedron]"}, "lowest_mixture_of_other_formulas": [{"formula": "Cu", "share_of_atoms": 0.938}, {"formula": "Ni", "share_of_atoms": 0.062}], "energy_above_that_mixture_meV_per_atom": 16}, "notes_on_the_results": {"notes": ["The relaxed crystal is itself among the listed phases, one from Alexandria.", "No lower state came from starting with parallel or opposed spins."]}, "run_times": {"relaxation_and_ground_state": ["The learned potential PET-OMat, first guess at the structure, which DFT may not use (16 atoms): 11 s on 4 vCPUs (AMD EPYC).", "r²SCAN single point, 9 runs (16 atoms): from 14 s (245 k-points, light settings) to 2.0 min (1,352 k-points) on 4 vCPUs, summing to 6.2 min.", "r²SCAN single point (32 atoms, 120 k-points, spin-polarised, light settings): 5 s on one H100 GPU.", "r²SCAN single point, 2 runs (32 atoms, spin-polarised, light settings): 37 s (147 k-points) and 49 s (144 k-points) on 16 vCPUs (AMD EPYC).", "r²SCAN relaxation (16 atoms, 320 k-points, 4 steps): 58 s on 4 vCPUs (Intel Xeon Platinum 8488C).", "r²SCAN single point with band energies (16 atoms, 320 k-points, bands at 125 k-points): 4.0 min on 4 vCPUs (AMD EPYC 7R43).", "Together these used 68 vCPU-minutes and 5 s of an H100."]}}